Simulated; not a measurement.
{"formula": "Pt2SnSb", "space_group": "P-6m2", "property": "optical response and colour of a metal", "method": {"name": "r²SCAN", "program": "dft", "known_error": "In our tests on 21 metals, its reflectance near 633 nm missed the measured one by 4 percentage points in the median, but by 19 to 28 in copper, TiN and AuAl₂, and in an earlier test by 38 in VN."}, "notes": ["The spectrum is that of independent particles, without local fields or spin–orbit coupling. The free electrons' damping isn't calculated, but taken as 0.1 eV. The transitions between bands are smeared by 0.1 eV, and their lifetimes, which would smooth peaks and dips, are left out.", "A reflectance is a flat surface's at normal incidence, and the colour is that of its mirror reflection in daylight. They and ε are means over polarisations. The film is free-standing and has that mean ε, and the sunlight is AM1.5G. The sphere is far smaller than the wavelength, and a value for a range is a mean over photon energy. The dip is the lowest clear local minimum from 390 to 750 nm, and its place is only rough.", "The lowest plasmon is taken as the first energy at which ε₁ rises through zero with an ε₂ under 2, or under 5 if that zero is sharp. The strongest peak of energy loss can lie far higher. Over 8 eV ε₁ often grazes zero, so the plasmon can be many eV wide, and another zero could have counted. Its energy hasn't been tested against measurement."], "structure": {"cell": {"a": 4.158, "c": 5.487}, "sites": [["Pt", "2g", 0, 0, 0.25], ["Sn", "1c", "1/3", "2/3", 0], ["Sb", "1f", "2/3", "1/3", 0.5]], "relaxed_in": "r²SCAN", "starting_structure": "a calculated one, made by putting other elements into a structure from the Materials Project or the Crystallography Open Database and relaxing it with the learned potential PET-OMat"}, "values": {"unscreened_plasma_energy_of_free_electrons_eV": 6.29, "least_unscreened_plasma_energy_over_polarisations_eV": 5.12, "polarisation_of_plasmon_and_onset": "across c", "lowest_plasmon_eV": 15.8, "interband_onset_eV": null, "reflectance_percent": {"450 nm": 60, "550 nm": 61, "633 nm": 59, "650 nm": 60}, "permittivity_at_633_nm": {"ε1": -7.8, "ε2": 20}, "dip_in_reflectance": {"wavelength_nm": 640, "reflectance_percent": 59}, "interband_ε2": {"0.5 eV": 58, "0.75 eV": 46, "1 eV": 25, "1.25 eV": 24, "1.5 eV": 26, "2 eV": 19, "3 eV": 8.5, "5 eV": 9.8}, "plasmonic_quality_−ε1/ε2_at_633_nm": 0.39, "colour_CIELAB": {"L*": 82, "a*": -3, "b*": 1, "C*": 3}, "sunlight_absorbed_by_an_opaque_piece_percent": 34, "daylight_through_a_10_nm_film_percent": 23, "width_of_hyperbolic_range_eV": 0.0, "absorption_of_a_small_sphere_in_water_um2_per_um3": {"400 to 700 nm": 19, "700 to 1350 nm": 5.4}, "mean_interband_ε2_from_800_to_2500_nm": 34}, "ground_state": {"method": "r²SCAN", "program": "dft", "energy_above_hull_meV_per_atom": 0, "magnetic_order": "none"}, "notes_on_the_results": {"notes": ["The free electrons' plasma energy is 6.29 eV (6.8 across c and 5.1 along c). The plasmon is given for light polarised across c, where the crystal conducts best. With the transitions between bands, the lowest plasmon lies at 15.80 eV, where that polarisation's ε₁ rises through zero and ε₂, with the free electrons' part, is 1.1.", "Up to 8 eV, the mean ε₂ of the transitions between bands has a local peak of 60 at 0.4 eV. For light polarised across c, the ε₂ of the transitions between bands is already over 1 at 0.3 eV, the lowest energy that is looked at, so no onset is given. A clear window, in which it stays under 1 just above the plasmon, is looked for only where the plasmon lies under 5 eV.", "At 633 nm, by axis, ε is −13 + 24i across c and 2.3 + 12i along c. Depending on the polarisation, it reflects 68% across c and 42% along c, a contrast of 26 points.", "The absorption of a small sphere of it in water has no strong, clear peak between 0.5 and 5 eV, but rises to 54 μm² per μm³ by 5 eV. The sphere's plasmon needs ε₁ near −3.5 and a small ε₂.", "From 3.24 eV to 5.05 eV, ε₁ is negative for one polarisation and positive for another, and that is the widest of several such stretches. But to count as hyperbolic it has to be larger in size than ε₂ in both, and no such range is 0.05 eV wide. Within that stretch it comes nearest at 4.28 eV, where ε is −2.5 + 8.3i across c and 3.7 + 12i along c."]}, "run_times": {"this_property": ["r²SCAN single point with independent-particle optics (4 atoms, 968 k-points, 35 empty bands): 8.8 min on 4 vCPUs (AMD EPYC)."]}}